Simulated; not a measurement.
{"material": "amorphous Al₃₉Sr₂₆Hf₂₃Sc₁₂ oxide", "family": "amorphous high-κ oxides", "design": {"base": "Al", "second": "Hf", "second_percent": 23, "third": "Sc", "third_percent": 12, "fourth": "Sr", "fourth_percent": 26, "nitrogen": 0}, "nominal_atomic_percent": {"Al": 15.69, "Hf": 9.26, "O": 59.76, "Sc": 4.83, "Sr": 10.46}, "method": "One cell of this glass, which learned potentials quenched from the melt and DFT then relaxed. One cell's values scatter about the glass's. Springs kept the hot anions from pairing. So fast a quench leaves more disorder than a real glass has, and the composition may really crystallise or unmix. VASP then calculated the cells in r²SCAN+rVV10 at one k-point, without spin. A cell counts as relaxed if no force is over 0.15 eV/Å. A learned potential proposes how the ions follow a strain or a field, and directions in which it slides are pinned. That can leave one cell's modulus a fifth too high. The moduli are Voigt's averages, an upper bound. Neighbours are counted within 1.32 times the cation's usual distance to its three nearest anions, and their means are over the cations. The mean bond length averages each kind of bond's median. The formation energy is from the elements' crystals and molecules, whose runs had their own cutoff and k-meshes, with no correction. The electrons' responses are plain r²SCAN's. The spectrum is of independent electrons on a finer mesh, with the empty bands raised by HSE06's shift. Tauc's line is fitted where α is 30,000 to 200,000 per cm, and no gap is given where it ends well below the cells' lowest transitions. The index is at 633 nm, from ε∞ in a finite field, with that spectrum's dispersion.", "check_against_measurements": {"summary": "Against measurements on dense films and bulk glasses of oxides and oxynitrides, this method's mean error, and its root-mean-square error in a change, were: density 1% low and 5% (45 cases); Young's modulus 18% low and 21% (29 cases); index 1% high and 3% (34 cases); dielectric constant κ 3% low and 37% (76 cases); Tauc gap 13% low and 23% (31 cases, and 1 with no value). Over amorphous materials of all sorts, they were 1% high and 2% for 50 bond lengths, and 1% high and 13% for 53 coordination numbers. No formation energy or thermal conductivity was compared.", "properties": {"density": {"bar": "met", "least_change_taken_as_resolved": "12%"}, "Young's modulus": {"bar": "missed, with an error in a change of 21% (23% among films), against a bar of 11% and 64% for predicting no change", "least_change_taken_as_resolved": "26%"}, "refractive index": {"bar": "missed, with an error in a change of 4.1% among films, against a bar of 3.5% and 19% for predicting no change", "least_change_taken_as_resolved": "7%"}, "dielectric constant κ": {"bar": "missed, with an error in a change of 37% (45% among films), against a bar of 15% and 90% for predicting no change", "least_change_taken_as_resolved": "57%"}, "Tauc gap": {"bar": "missed, with an error in a change of 23%, against a bar of 9% and 39% for predicting no change", "least_change_taken_as_resolved": "26%"}, "mean bond length": {"bar": "missed, with an error in a change of 2.7% among films, against a bar of 2% and 22% for predicting no change", "least_change_taken_as_resolved": "4%"}, "mean coordination number": {"bar": "missed, with an error in a change of 13% (15% among films), against a bar of 10% and 69% for predicting no change", "least_change_taken_as_resolved": "17%"}}}, "atoms_in_the_cell": {"Al": 16, "Hf": 9, "O": 58, "Sc": 4, "Sr": 10}, "density_g_per_cm3": 5.047, "mean_coordination": 5.692, "mean_bond_length_angstrom": 2.2, "formation_energy_ev_per_atom": -3.472, "failures": ["It gave no elastic constants. They came out unstable, which this method's noise can cause."], "structure_from_the_learned_potential": {"cubic_cell_side_angstrom": 10.979, "positions_angstrom": {"Al": [[7.197, 2.177, 0.881], [5.869, 1.991, 4.97], [5.579, 4.392, 2.726], [2.66, 6.473, 9.672], [3.497, 10.117, 8.579], [1.495, 2.761, 6.132], [1.018, 3.58, 0.033], [2.969, 8.995, 0.565], [8.812, 4.186, 9.647], [5.41, 7.46, 8.601], [3.433, 2.574, 3.346], [3.122, 2.625, 8.621], [5.358, 1.562, 7.799], [0.598, 9.914, 2.727], [3.222, 7.868, 4.252], [10.107, 1.03, 0.7]], "Hf": [[2.694, 5.495, 1.517], [10.304, 8.357, 4.959], [5.385, 10.623, 2.577], [10.557, 0.349, 5.759], [9.752, 5.529, 1.137], [9.025, 8.716, 1.576], [8.302, 6.683, 6.933], [8.874, 3.048, 6.131], [1.736, 7.916, 6.702]], "O": [[6.178, 5.651, 3.764], [7.339, 9.701, 2.332], [1.637, 8.61, 4.674], [2.005, 2.53, 9.921], [8.229, 6.958, 2.127], [10.886, 6.884, 6.248], [1.463, 7.139, 8.58], [4.151, 6.254, 8.792], [2.597, 9.857, 10.058], [1.935, 9.811, 1.683], [9.359, 1.793, 4.537], [1.193, 1.123, 6.631], [10.088, 7.325, 0.276], [6.706, 0.641, 8.433], [9.154, 3.23, 8.148], [2.904, 3.434, 1.948], [9.875, 0.576, 10.014], [0.638, 0.129, 4.005], [8.542, 8.348, 8.065], [10.916, 3.52, 5.925], [5.993, 0.875, 0.979], [7.696, 2.785, 10.223], [2.59, 9.593, 7.224], [10.613, 8.398, 2.962], [3.855, 0.909, 2.976], [10.163, 10.543, 1.753], [8.455, 7.538, 5.064], [2.433, 3.617, 7.324], [3.824, 0.897, 8.589], [4.717, 5.301, 1.438], [3.05, 6.701, 3.004], [6.86, 2.82, 6.115], [9.122, 10.076, 4.746], [6.597, 0.744, 3.959], [10.414, 4.205, 10.423], [4.996, 9.162, 8.452], [2.892, 7.278, 0.263], [8.944, 5.726, 8.579], [6.327, 7.344, 10.115], [0.719, 4.85, 1.538], [0.493, 2.08, 1.006], [4.94, 1.061, 6.137], [8.696, 1.62, 1.599], [10.941, 9.488, 6.579], [9.029, 0.9, 6.966], [8.463, 4.983, 5.769], [6.344, 6.737, 7.254], [3.306, 7.011, 5.843], [2.2, 4.968, 10.443], [4.61, 9.474, 1.049], [2.271, 2.654, 4.594], [4.481, 9.114, 3.847], [8.135, 5.322, 10.885], [4.953, 3.236, 4.004], [9.355, 4.688, 2.899], [6.57, 3.536, 1.662], [4.853, 3.166, 8.438], [8.492, 9.159, 10.707]], "Sc": [[8.318, 7.264, 9.928], [8.49, 0.411, 3.294], [8.537, 1.423, 8.844], [8.121, 5.834, 3.896]], "Sr": [[4.663, 5.009, 6.452], [2.886, 10.926, 5.175], [2.788, 1.012, 0.597], [0.132, 3.072, 3.262], [6.339, 10.047, 10.327], [0.288, 4.973, 7.943], [5.704, 7.421, 2.03], [5.735, 4.66, 10.354], [7.209, 10.058, 6.499], [10.73, 9.384, 9.207]]}}, "structure_relaxed_by_dft": {"cubic_cell_side_angstrom": 10.979, "positions_angstrom": {"Al": [[7.195, 2.181, 0.88], [5.864, 1.99, 4.97], [5.569, 4.386, 2.721], [2.661, 6.477, 9.668], [3.492, 10.116, 8.574], [1.499, 2.767, 6.139], [1.013, 3.578, 0.045], [2.97, 8.992, 0.564], [8.807, 4.189, 9.647], [5.406, 7.461, 8.598], [3.431, 2.569, 3.347], [3.124, 2.624, 8.626], [5.357, 1.559, 7.806], [0.605, 9.889, 2.735], [3.228, 7.867, 4.25], [10.114, 1.02, 0.709]], "Hf": [[2.685, 5.5, 1.506], [10.295, 8.355, 4.958], [5.391, 10.619, 2.583], [10.564, 0.349, 5.763], [9.74, 5.533, 1.133], [9.03, 8.718, 1.569], [8.313, 6.673, 6.927], [8.878, 3.041, 6.13], [1.724, 7.919, 6.693]], "O": [[6.16, 5.655, 3.757], [7.339, 9.701, 2.327], [1.637, 8.608, 4.663], [2.018, 2.54, 9.938], [8.233, 6.952, 2.113], [10.864, 6.882, 6.255], [1.465, 7.144, 8.574], [4.151, 6.251, 8.79], [2.591, 9.852, 10.054], [1.936, 9.798, 1.684], [9.362, 1.786, 4.533], [1.196, 1.128, 6.633], [10.092, 7.334, 0.267], [6.714, 0.642, 8.43], [9.147, 3.241, 8.146], [2.896, 3.43, 1.949], [9.884, 0.579, 10.019], [0.634, 0.109, 4.009], [8.546, 8.351, 8.055], [10.916, 3.522, 5.931], [5.981, 0.887, 0.981], [7.694, 2.791, 10.223], [2.59, 9.594, 7.218], [10.608, 8.377, 2.963], [3.856, 0.905, 2.986], [10.175, 10.526, 1.751], [8.446, 7.539, 5.061], [2.434, 3.621, 7.331], [3.83, 0.894, 8.598], [4.708, 5.285, 1.428], [3.053, 6.711, 2.992], [6.863, 2.826, 6.102], [9.125, 10.075, 4.752], [6.598, 0.737, 3.966], [10.402, 4.198, 10.437], [4.996, 9.166, 8.447], [2.907, 7.277, 0.26], [8.954, 5.725, 8.58], [6.322, 7.347, 10.114], [0.71, 4.855, 1.545], [0.492, 2.077, 1.021], [4.937, 1.062, 6.14], [8.69, 1.598, 1.59], [10.958, 9.483, 6.573], [9.039, 0.915, 6.97], [8.459, 4.979, 5.763], [6.351, 6.734, 7.265], [3.301, 7.012, 5.839], [2.181, 4.982, 10.445], [4.606, 9.483, 1.048], [2.274, 2.648, 4.601], [4.492, 9.115, 3.85], [8.125, 5.33, 10.874], [4.952, 3.229, 3.999], [9.352, 4.691, 2.903], [6.593, 3.544, 1.675], [4.856, 3.166, 8.437], [8.482, 9.163, 10.703]], "Sc": [[8.314, 7.274, 9.915], [8.491, 0.409, 3.296], [8.543, 1.427, 8.848], [8.106, 5.835, 3.892]], "Sr": [[4.672, 5.015, 6.446], [2.881, 10.923, 5.168], [2.799, 1.014, 0.607], [0.138, 3.096, 3.275], [6.334, 10.056, 10.331], [0.291, 4.97, 7.965], [5.703, 7.414, 2.001], [5.736, 4.671, 10.34], [7.196, 10.05, 6.496], [10.753, 9.389, 9.218]]}}, "run_times": ["melt and quench on the learned potential PET-MAD-S 1.6 (with VASP's single points, to correct its pressure), 6 runs (97 to 99 atoms): 5,646 to 6,748 s each on 4 vCPUs (AMD EPYC).", "r²SCAN+rVV10 relaxation in VASP, 6 runs (97 to 99 atoms): 391 to 1,497 s each on 16 vCPUs (AMD EPYC, Intel Xeon).", "r²SCAN response to a field in VASP, 4 runs (97 to 99 atoms): 1,035 to 1,874 s each on 16 vCPUs (AMD EPYC, Intel Xeon).", "r²SCAN+rVV10 force constants in VASP, 4 runs (97 to 99 atoms): 534 to 1,041 s each on 16 vCPUs (AMD EPYC, Intel Xeon).", "r²SCAN+rVV10 elastic constants in VASP, 5 runs (97 to 99 atoms): 1,187 to 2,754 s each on 16 vCPUs (AMD EPYC, Intel Xeon).", "HSE06 levels in VASP, 4 runs (97 to 99 atoms): 133 to 271 s each on 16 vCPUs (AMD EPYC, Intel Xeon).", "r²SCAN optical spectrum in VASP, 4 runs (97 to 99 atoms): 761 to 1,243 s each on 16 vCPUs (AMD EPYC).", "r²SCAN+rVV10 elastic constants in VASP, with no result: 1,910 s on 16 vCPUs (Intel Xeon)."]}